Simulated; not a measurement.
{"formula": "CsMo6Se7", "space_group": "R-3", "property": "electric field gradients and quadrupole couplings", "method": {"name": "r²SCAN", "program": "dft", "known_error": "In our tests on 74 crystals, 83 quadrupole couplings of various elements lay typically 10% from the measured ones, and within 25% four times in five, though small ones can be far off."}, "notes": ["The gradients are for atoms at rest. Vzz is the tensor's principal value of largest size. A coupling is the size of eQVzz/h, for the isotope's tabulated quadrupole moment Q (Stone, IAEA, INDC(NDS)-0833, 2021). A site's number counts its element's sites in the structure's order."], "caution": "Some of these results are doubtful; see the notes after them.", "structure": {"cell": {"a": 9.833, "c": 24.632}, "sites": [["Cs", "6c", 0, 0, 0.1256], ["Mo", "18f", 0.0139, 0.1626, 0.5446], ["Mo", "18f", 0.0184, 0.1619, 0.3618], ["Se", "6c", 0, 0, 0.2795], ["Se", "18f", 0.0102, 0.3772, 0.2973], ["Se", "18f", 0.0145, 0.3771, 0.1192]], "relaxed_in": "r²SCAN", "starting_structure": "a calculated one from the Materials Project"}, "values": {"sites": {"Cs": {"Vzz_1e21_V_per_m2": 2.87, "asymmetry": 0.0, "Vzz_axis": "along c (towards a neighbouring Se)", "isotope": "133Cs", "quadrupole_coupling_size_MHz": 0.238, "highest_NQR_line_MHz": 0.051}, "Mo1": {"Vzz_1e21_V_per_m2": -7.43, "asymmetry": 0.37, "isotope": "95Mo", "quadrupole_coupling_size_MHz": 3.95, "highest_NQR_line_MHz": 1.16}, "Mo2": {"Vzz_1e21_V_per_m2": -4.32, "asymmetry": 0.38, "isotope": "95Mo", "quadrupole_coupling_size_MHz": 2.3, "highest_NQR_line_MHz": 0.672}, "Se1": {"Vzz_1e21_V_per_m2": -0.78, "asymmetry": 0.0}, "Se2": {"Vzz_1e21_V_per_m2": 11.9, "asymmetry": 0.76}, "Se3": {"Vzz_1e21_V_per_m2": -3.79, "asymmetry": 0.8}}}, "ground_state": {"method": "r²SCAN", "program": "dft", "energy_above_hull_meV_per_atom": 8, "magnetic_order": "none"}, "notes_on_the_results": {"notes": ["At Mo1, Mo2, Se1, Se2 and Se3, a coarser mesh of k-points may change the gradient by up to a quarter, or by 0.04 × 10²¹ V/m² where it is small.", "Where the asymmetry is near 1, Vzz's sign and axis say little.", "The remaining notes are on the crystal's structure and ground state.", "The ground state's Fermi level lies about 0.4 eV below a gap of about 1.0 eV, with 4 holes between them for every 28 atoms."]}, "run_times": {"this_property": ["r²SCAN single point with electric field gradients, 2 runs (28 atoms): 16 s (98 k-points) and 27 s (162 k-points) on 16 vCPUs (AMD EPYC)."]}}